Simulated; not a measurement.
{"formula": "CsPdCl3", "space_group": "Ibam", "property": "phonon spectrum", "method": {"name": "harmonic phonons by finite displacements in r²SCAN+rVV10", "program": "The DFT code for the forces and phonopy 4.13 for the interpolation, with our own scripts for the force constants and sums", "known_error": "In our tests of r²SCAN on insulators without moments, the highest optical frequency at Γ, without any longitudinal shift, was typically 1.3% from the measured one (91 crystals) and the entropy at 298 K 1.2% (62), with nine in ten within about 6 and 4%, but one soft polar mode was 30% too low."}, "notes": ["The force constants are from frozen waves at 5 distinct wavevectors, on a superlattice that is at least 16 Å across.", "The LO–TO splitting is from Born charges and ε∞ found by perturbation theory with r²SCAN.", "The sums over the modes are given whether or not the crystal survives to each temperature, and leave out anharmonicity and thermal expansion.", "An instability between the calculated wavevectors could be missed, as could a weak one to a uniform strain.", "The Debye temperature is that of a Debye spectrum with the same mean frequency, and can lie far from the usual one, which rests on the sound waves.", "The dispersion's lines are in the reciprocal axes of the conventional cell, and run from Γ up to the wave that doubles the primitive cell. A point with * is interpolated, which is least sure for the lowest branches, and can make a real mode imaginary. At ζ = 0 the longitudinal modes have their shift for that direction.", "Wavevectors q are in the reciprocal axes of the conventional cell. After ≡ comes the shortest equivalent one.", "The remaining notes are on the crystal's structure and ground state.", "In our tests on compounds of Rh, Ir, Pd, Pt or Au with oxygen or a halogen, the gap in r²SCAN+rVV10 was typically 30 to 50% narrower than HSE06's, which may itself be too wide."], "values": {"has_imaginary_modes": false, "highest_frequency_cm-1": 356, "optical_frequencies_at_gamma_cm-1": [15, 21, 30, 41, 46, 47, 48, 48, 48, 51, 54, 58, 61, 62, 62, 66, 71, 72, 73, 74, 78, 79, 86, 90, 102, 114, 118, 119, 122, 123, 127, 127, 131, 146, 149, 150, 153, 178, 184, 187, 187, 266, 271, 271, 274, 297, 300, 304, 307, 329, 329, 330, 332, 335, 338, 350, 353], "frequencies_at_zone_boundary_cm-1": {"q = (0, 0, 1) ≡ (0, 1, 0)": [17, 22, 25, 32, 36, 36, 37, 40, 42, 42, 45, 46, 52, 54, 62, 63, 66, 66, 69, 72, 72, 73, 75, 76, 79, 81, 101, 107, 114, 116, 117, 120, 122, 124, 127, 130, 145, 150, 150, 153, 179, 180, 187, 189, 267, 270, 271, 273, 298, 300, 306, 306, 328, 330, 331, 333, 335, 343, 350, 354], "q = (1/2, 1/2, 0)": [18, 18, 21, 30, 30, 34, 35, 40, 45, 48, 50, 51, 57, 59, 61, 64, 65, 67, 68, 71, 72, 75, 76, 78, 82, 86, 95, 101, 115, 116, 118, 118, 121, 123, 126, 132, 145, 147, 147, 149, 180, 181, 185, 188, 270, 270, 272, 273, 298, 298, 306, 308, 325, 327, 330, 334, 339, 343, 351, 356], "q = (0, 1/2, 1/2)": [19, 19, 28, 28, 36, 36, 40, 40, 48, 48, 50, 50, 51, 51, 59, 59, 62, 62, 64, 64, 72, 72, 77, 77, 85, 85, 101, 101, 116, 116, 119, 119, 125, 125, 128, 128, 149, 149, 151, 151, 180, 180, 187, 187, 269, 269, 272, 272, 298, 298, 306, 306, 329, 329, 332, 332, 338, 338, 352, 352], "q = (1/2, 0, 1/2)": [22, 22, 30, 30, 35, 35, 40, 40, 46, 46, 48, 48, 58, 58, 63, 63, 68, 68, 71, 71, 73, 73, 78, 78, 82, 82, 98, 98, 115, 115, 117, 117, 123, 123, 130, 130, 147, 147, 148, 148, 180, 180, 186, 186, 270, 270, 272, 272, 298, 298, 307, 307, 326, 326, 332, 332, 341, 341, 352, 352]}, "dispersion_cm-1": {"(ζ, 0, 0)": {"ζ = 0": [0, 0, 0, 15, 21, 29, 41, 46, 47, 48, 48, 48, 51, 54, 58, 62, 62, 66, 71, 71, 72, 73, 74, 78, 79, 86, 90, 102, 114, 118, 119, 122, 124, 127, 127, 131, 146, 149, 150, 153, 179, 184, 187, 187, 266, 271, 271, 274, 297, 300, 304, 307, 329, 330, 332, 335, 335, 349, 350, 353], "ζ = 1/2*": [13, 16, 30, 32, 33, 34, 38, 38, 44, 45, 46, 49, 55, 59, 60, 62, 65, 68, 69, 73, 74, 75, 76, 76, 83, 86, 94, 101, 115, 115, 116, 118, 122, 124, 126, 132, 145, 147, 147, 149, 180, 181, 185, 188, 270, 271, 272, 272, 298, 298, 306, 308, 326, 326, 332, 333, 339, 344, 351, 356], "ζ = 1": [17, 22, 25, 32, 36, 36, 37, 40, 42, 42, 45, 46, 52, 54, 62, 63, 66, 66, 69, 72, 72, 73, 75, 76, 79, 81, 101, 107, 114, 116, 117, 120, 122, 124, 127, 130, 145, 150, 150, 153, 179, 180, 187, 189, 267, 270, 271, 273, 298, 300, 306, 306, 328, 330, 331, 333, 335, 343, 350, 354]}, "(0, ζ, 0)": {"ζ = 0": [0, 0, 0, 15, 21, 29, 41, 46, 47, 48, 48, 48, 51, 54, 58, 61, 62, 66, 71, 72, 73, 74, 74, 78, 79, 86, 90, 102, 114, 118, 122, 122, 123, 127, 127, 131, 146, 149, 150, 153, 178, 184, 187, 187, 266, 271, 271, 274, 297, 300, 304, 307, 329, 329, 332, 334, 338, 342, 350, 353], "ζ = 1/2*": [12, 20, 22, 24, 27, 35, 35, 43, 44, 45, 48, 51, 53, 56, 57, 58, 65, 66, 67, 70, 72, 75, 76, 78, 79, 82, 96, 105, 114, 117, 120, 121, 125, 125, 126, 130, 146, 150, 151, 151, 179, 182, 187, 188, 269, 269, 271, 272, 298, 299, 306, 307, 328, 329, 332, 334, 337, 343, 350, 353], "ζ = 1": [17, 22, 25, 32, 36, 36, 37, 40, 42, 42, 45, 46, 52, 54, 62, 63, 66, 66, 69, 72, 72, 73, 75, 76, 79, 81, 101, 107, 114, 116, 117, 120, 122, 124, 127, 130, 145, 150, 150, 153, 179, 180, 187, 189, 267, 270, 271, 273, 298, 300, 306, 306, 328, 330, 331, 333, 335, 343, 350, 354]}, "(0, 0, ζ)": {"ζ = 0": [0, 0, 0, 15, 21, 30, 41, 47, 48, 48, 48, 48, 51, 54, 58, 61, 62, 62, 66, 71, 72, 73, 74, 79, 86, 88, 91, 102, 114, 118, 119, 122, 123, 127, 127, 131, 149, 150, 153, 154, 178, 184, 187, 187, 266, 271, 271, 274, 297, 300, 304, 307, 329, 329, 330, 332, 335, 338, 350, 353], "ζ = 1/2*": [20, 22, 23, 23, 34, 36, 41, 42, 47, 48, 49, 51, 53, 56, 57, 62, 62, 63, 64, 67, 71, 73, 76, 77, 79, 89, 99, 103, 115, 116, 118, 121, 122, 127, 127, 129, 147, 150, 152, 153, 179, 181, 187, 187, 267, 271, 271, 273, 297, 299, 305, 307, 328, 330, 331, 332, 335, 340, 351, 352], "ζ = 1": [17, 22, 25, 32, 36, 36, 37, 40, 42, 42, 45, 46, 52, 54, 62, 63, 66, 66, 69, 72, 72, 73, 75, 76, 79, 81, 101, 107, 114, 116, 117, 120, 122, 124, 127, 130, 145, 150, 150, 153, 179, 180, 187, 189, 267, 270, 271, 273, 298, 300, 306, 306, 328, 330, 331, 333, 335, 343, 350, 354]}}, "density_of_states": {"bin_width_cm-1": 20, "percent_of_modes": [2, 9, 13, 16, 5, 8, 7, 7, 1, 5, 0, 0, 0, 7, 3, 3, 8, 5]}, "mean_frequency_cm-1": 148, "mean_frequency_by_element_cm-1": {"Cs": 56, "Pd": 151, "Cl": 178}, "debye_temperature_of_the_mean_frequency_K": 284, "widest_gap_cm-1": 77, "branch_groups": [{"branches": 28, "range_cm-1": [0, 107], "kinetic_energy_percent": {"Cs": 42, "Cl": 39, "Pd": 19}}, {"branches": 8, "range_cm-1": [113, 132], "kinetic_energy_percent": {"Cl": 75, "Pd": 22}}, {"branches": 4, "range_cm-1": [145, 154], "kinetic_energy_percent": {"Cl": 68, "Pd": 32}}, {"branches": 4, "range_cm-1": [178, 189], "kinetic_energy_percent": {"Cl": 89}}, {"branches": 4, "range_cm-1": [266, 274], "kinetic_energy_percent": {"Cl": 96}}, {"branches": 4, "range_cm-1": [297, 308], "kinetic_energy_percent": {"Cl": 93}}, {"branches": 8, "range_cm-1": [325, 356], "kinetic_energy_percent": {"Cl": 66, "Pd": 34}}], "zero_point_energy_meV_per_atom": 27.6, "vibrational_free_energy_meV_per_atom": {"50 K": 26, "100 K": 18, "200 K": -9, "298 K": -47, "600 K": -207, "1000 K": -478}, "vibrational_entropy_J_per_K_mol_atoms": {"50 K": 9.0, "100 K": 18.9, "200 K": 32.6, "298 K": 41.7, "600 K": 58.6, "1000 K": 71.2}, "isochoric_heat_capacity_J_per_K_mol_atoms": {"50 K": 11.3, "100 K": 17.2, "200 K": 22.0, "298 K": 23.5, "600 K": 24.6, "1000 K": 24.8}, "isochoric_specific_heat_at_298_K_J_per_g_K": 0.339, "mean_on_site_force_constant_N_per_m": {"Cs": 29, "Pd": 227, "Cl": 89}, "rms_displacement_along_one_axis_at_298_K_Å": {"Cs": 0.18, "Pd": 0.167, "Cl": 0.204}, "rms_displacement_along_one_axis_at_0_K_Å": {"Cs": 0.052, "Pd": 0.047, "Cl": 0.068}, "rms_displacement_by_axis_at_298_K_Å": {"Cs": {"a": 0.182, "b": 0.182, "c": 0.175}, "Pd": {"a": 0.114, "b": 0.131, "c": 0.232}, "Cl": {"a": 0.131, "b": 0.146, "c": 0.295}}}, "structure": {"cell": {"a": 10.597, "b": 13.689, "c": 8.204}, "sites": [["Cs", "8g", 0, 0.1767, 0.25], ["Pd", "8j", 0.1462, 0.4487, 0], ["Cl", "8j", 0.062, 0.6064, 0], ["Cl", "8j", 0.1522, 0.0065, 0], ["Cl", "8j", 0.2215, 0.292, 0]], "relaxed_in": "r²SCAN+rVV10", "starting_structure": "a calculated one from the Materials Project"}, "ground_state": {"method": "r²SCAN+rVV10", "program": "dft", "energy_above_hull_meV_per_atom": 48, "magnetic_order": "none"}, "notes_on_the_results": {"notes": ["The optical frequencies at Γ are without the shift of the longitudinal modes, which takes none above the highest.", "The zone's boundary is listed only where a wave doubles the cell. The softest mode there has 56% of its kinetic energy on Cl, 22% on Pd and 22% on Cs, and moves the atoms mostly along c. Cl moves furthest.", "The remaining notes are on the crystal's structure and ground state.", "The crystal lies 48 meV per atom above another structure of this formula, one from the Materials Project in space group Pm-3m."]}, "run_times": {"this_property": ["r²SCAN+rVV10 single point, 80 runs: from 15 s (20 atoms, 4×4×4 k-mesh) to 57 s (40 atoms, 32 k-points) on 16 vCPUs (AMD EPYC), summing to 47 min.", "r²SCAN DFPT permittivity and Born charges with their ground state (20 atoms, 32 k-points, further k-points of its own for the field's response): 30 s on 16 vCPUs (AMD EPYC).", "phonopy, phonon spectrum and thermal properties from given force constants (20 atoms): 5 s on 4 vCPUs (AMD EPYC).", "phonopy, phonon density of states from given force constants (20 atoms): 3 s on 4 vCPUs (AMD EPYC).", "phonopy, phonon dispersion from given force constants (20 atoms): 2 s on 4 vCPUs (AMD EPYC).", "Together these used 13 vCPU-hours."]}}